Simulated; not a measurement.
{"formula": "TeSe2", "space_group": "Cmmm", "property": "relaxed structure and formation energy", "method": {"name": "r²SCAN+rVV10", "program": "dft"}, "notes": ["The values with spin–orbit coupling rest on a further run, with no atom moved. All the others leave it out.", "The hull is built from a list of measured and predicted phases of these elements, in the same method. Most of those were relaxed by a learned potential and then loosely by DFT, which in a few left the potential's cell as it was.", "The states at the Fermi level are averaged over about 0.1 eV.", "The formation energy is relative to trigonal Te and trigonal Se."], "structure": {"cell": {"a": 5.168, "b": 9.085, "c": 3.942}, "sites": [["Te", "2a", 0, 0, 0], ["Se", "4j", 0, 0.2196, 0.5]], "relaxed_in": "r²SCAN+rVV10", "before_relaxation": {"source": "a calculated one from the Open Quantum Materials Database", "space_group": "Cmmm", "cell": {"a": 5.196, "b": 9.225, "c": 3.99}, "sites": [["Te", "2a", 0, 0, 0], ["Se", "4j", 0, 0.2165, 0.5]]}}, "values": {"formation_energy_eV_per_atom": 0.083, "energy_above_hull_meV_per_atom": 97, "cohesive_energy_eV_per_atom": 2.55, "band_gap_eV": 0.0, "states_at_fermi_level_per_eV_per_atom": 0.16, "unenhanced_sommerfeld_coefficient_mJ_per_K2_per_mol_of_atoms": 0.38, "density_g_per_cm3": 5.12, "volume_Å3_per_atom": 30.84, "magnetic_order": "none", "formation_energy_with_spin_orbit_eV_per_atom": 0.083, "band_gap_with_spin_orbit_eV": 0.0, "states_at_fermi_level_with_spin_orbit_per_eV_per_atom": 0.14, "dimensions_of_bonding": 3, "is_polar": false, "nearest_neighbours_Å": {"Se–Se": 2.64, "Te–Se": 2.8}, "neighbours": {"Te": "4 Se at 2.80 Å [TeSe₄ square]", "Se": "2 Se at 2.64 Å and 2 Te at 2.80 Å"}, "lowest_mixture_of_other_formulas": [{"formula": "TeSe", "space_group": "P1", "share_of_atoms": 0.667, "formation_energy_eV_per_atom": -0.015, "structure_is_from": "the Materials Project"}, {"formula": "Se", "share_of_atoms": 0.333}], "energy_above_that_mixture_meV_per_atom": 93}, "notes_on_the_results": {"notes": ["DFT reaches this structure both by itself and after a learned potential has taken the relaxation's first steps. No distortion of lower symmetry was looked for, except any that an order of spins or orbitals brings, so the crystal may be unstable against one.", "Through its 4 Se, Te shares edges with 2 Te.", "The crystal lies 97 meV per atom above another structure of this formula, one from the Materials Project in space group C2, whose strongest bonds, judged by their lengths, form chains. That structure has a formation energy of −0.014 eV per atom and 28.5 Å³ per atom, and is listed with 3 atoms in its primitive cell. On its own mesh of k-points, that structure's gap is 1.0 eV in r²SCAN+rVV10.", "No moments survive from a start with parallel spins.", "It has no gap, as the valence and conduction bands overlap, by at least 0.29 eV.", "With spin–orbit coupling it has no gap, as the valence and conduction bands overlap by at least 0.22 eV. Without it there is none, as they overlap by at least 0.29 eV. The two overlaps come from different k-points, so a change in them needn't all be the coupling's."], "on_the_method": {"known_error": "On compounds with a large volume per atom in our tests, it missed measured formation enthalpies by 0.06 eV per atom and volumes by 1.7% on average. Its competing phases and elements may have used any of our builds. Put on one zero, their energies agreed within 0.13 meV per atom in nine of ten, but about one magnetic run in fifty ended in another state."}}, "run_times": {"relaxation_and_ground_state": ["The learned potential PET-MAD, first guess at the structure, which DFT may not use (3 atoms): 12 s on 4 vCPUs (AMD EPYC).", "r²SCAN+rVV10 single point, 4 runs (3 atoms): from 6 s (90 k-points, spin-polarised) to 14 s (360 k-points, spin-polarised, light settings) on 4 vCPUs, summing to 33 s.", "r²SCAN+rVV10 relaxation, 5 runs (3 atoms): from 6 s (96 k-points, 5 steps) to 42 s (192 k-points, 15 steps) on 4 vCPUs, summing to 81 s.", "r²SCAN+rVV10 relaxation (3 atoms, 2,304 k-points, 11 steps): 24 s on 16 vCPUs (AMD EPYC).", "r²SCAN+rVV10 single point with band energies, 3 runs (3 atoms, 504 k-points): from 7 s (bands at 27 k-points) to 16 s (bands at 393 k-points) on 4 vCPUs (AMD EPYC), summing to 30 s.", "r²SCAN+rVV10 single point with band energies (3 atoms, 504 k-points, bands at 1,252 k-points): 7 s on 16 vCPUs (AMD EPYC).", "r²SCAN+rVV10 single point with density of states (3 atoms, 1,815 k-points): 10 s on 16 vCPUs (AMD EPYC).", "r²SCAN+rVV10+SOC single point with density of states (3 atoms, 1,815 k-points): 38 s on 16 vCPUs (AMD EPYC).", "r²SCAN+rVV10+SOC single point with band energies (3 atoms, 1,815 k-points, bands at 14 k-points): 16 s on 16 vCPUs (AMD EPYC).", "Together these used 36 vCPU-minutes."]}}